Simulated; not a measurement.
{"formula": "Y2Pt5Ga", "space_group": "I4mm", "property": "relaxed structure and formation energy", "method": {"name": "r²SCAN", "program": "our DFT code", "known_error": "On alloys and other crystals with few anions or none in our tests, it missed measured formation enthalpies by 0.05 eV per atom and volumes by 1.5% on average. Its competing phases and elements may have used any of our builds. Put on one zero, their energies agreed within 0.13 meV per atom in nine of ten, but about one magnetic run in fifty ended in another state."}, "notes": ["The values with spin–orbit coupling rest on a further run, with no atom moved. All the others leave it out. In our tests on six compounds, our DFT code and VASP differed by 0.01 eV per atom on average in the coupling's effect on the formation energy.", "The hull is built from a list of measured and predicted phases of these elements, in the same method. Most of those were relaxed by a learned potential and then loosely by DFT, which in a few left the potential's cell as it was.", "In our tests the cohesive energies of 22 transition metals missed by 0.4 eV per atom on average, and a compound carries its elements' errors in proportion.", "The states at the Fermi level are averaged over about 0.1 eV.", "A label such as Pt1 counts that element's sites, in the structure's order.", "The formation energy is relative to hcp Y (ferromagnetic in r²SCAN, unlike the real metal; the moments lower that metal by about 40 meV per Y atom), fcc Pt and α-Ga.", "Our list of phases has no other structure of this formula, so none was compared."], "structure": {"cell": {"a": 5.867, "c": 8.314}, "sites": [["Y", "4b", 0, 0.5, 0], ["Pt", "2a", 0, 0, 0.0019], ["Pt", "8c", 0.2392, 0.2392, 0.2557], ["Ga", "2a", 0, 0, 0.5986]], "relaxed_in": "r²SCAN", "before_relaxation": {"source": "a calculated one from the Alexandria database", "space_group": "I4mm", "cell": {"a": 5.91, "c": 8.352}, "sites": [["Y", "4b", 0, 0.5, 0], ["Pt", "2a", 0, 0, 0.0012], ["Pt", "8c", 0.2401, 0.2401, 0.2552], ["Ga", "2a", 0, 0, 0.5897]]}}, "values": {"formation_energy_eV_per_atom": -1.02, "energy_above_hull_meV_per_atom": 106, "cohesive_energy_eV_per_atom": 5.95, "band_gap_eV": 0.0, "states_at_fermi_level_per_eV_per_atom": 0.28, "unenhanced_sommerfeld_coefficient_mJ_per_K2_per_mol_of_atoms": 0.67, "density_g_per_cm3": 14.19, "volume_Å3_per_atom": 17.89, "magnetic_order": "none", "formation_energy_with_spin_orbit_eV_per_atom": -0.977, "band_gap_with_spin_orbit_eV": 0.0, "states_at_fermi_level_with_spin_orbit_per_eV_per_atom": 0.32, "dimensions_of_bonding": 3, "is_polar": true, "nearest_neighbours_Å": {"Pt–Ga": 2.53, "Pt–Pt": 2.81, "Y–Pt": 2.9}, "neighbours": {"Y": "10 Pt (4 at 2.90, 2 at 2.93 and 4 at 2.97 Å) and 2 Ga at 3.05 Å [distorted cuboctahedron]", "Pt1": "8 Pt (4 at 2.90 and 4 at 2.98 Å) and 4 Y at 2.93 Å", "Pt2": "1 Ga at 2.53 Å, 6 Pt at 2.81 to 3.06 Å and 4 Y (2 at 2.90 and 2 at 2.97 Å)", "Ga": "4 Pt at 2.53 Å and 4 Y at 3.05 Å"}, "lowest_mixture_of_other_formulas": [{"formula": "Y6Pt13Ga4", "space_group": "Im-3m", "share_of_atoms": 0.575, "formation_energy_eV_per_atom": -1.173}, {"formula": "Y2Pt6Ga", "space_group": "C2/m", "share_of_atoms": 0.225, "formation_energy_eV_per_atom": -1.065, "structure_is_from": "Alexandria"}, {"formula": "YPt3", "space_group": "Pm-3m", "share_of_atoms": 0.2, "formation_energy_eV_per_atom": -1.057, "structure_is_from": "the Materials Project"}], "energy_above_that_mixture_meV_per_atom": 106}, "notes_on_the_results": {"notes": ["DFT reaches this structure both by itself and after a learned potential has taken the relaxation's first steps. No distortion of lower symmetry was looked for, except any that an order of spins or orbitals brings, so the crystal may be unstable against one.", "No lower state came from starting with parallel spins."]}, "run_times": {"relaxation_and_ground_state": ["The learned potential PET-MAD, first guess at the structure, which DFT may not use (8 atoms): 10 s on 4 vCPUs (AMD EPYC).", "Our DFT code, r²SCAN single point, 6 runs (8 atoms): from 9 s (6×6×6 k-mesh, light settings) to 23 s (600 k-points) on 4 vCPUs (Intel Xeon), summing to 83 s.", "Our DFT code, r²SCAN relaxation, 2 runs (8 atoms): 12 s (5×5×5 k-mesh, 4 steps) and 29 s (7×7×7 k-mesh, 6 steps) on 4 vCPUs (Intel Xeon).", "Our DFT code, r²SCAN single point with band energies (8 atoms, 7×7×7 k-mesh, bands at 145 k-points): 31 s on 4 vCPUs (Intel Xeon).", "Our DFT code, r²SCAN single point with density of states (8 atoms, 5×5×5 k-mesh, 10×10×10 k-mesh for the density of states): 21 s on 4 vCPUs (Intel Xeon).", "Our DFT code, r²SCAN+SOC single point with density of states (8 atoms, 5×5×5 k-mesh, 10×10×10 k-mesh for the density of states): 15 s on 16 vCPUs (AMD EPYC).", "Together these used 16 vCPU-minutes."]}}